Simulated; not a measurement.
{"formula": "MgGeO3", "space_group": "C2/c", "property": "lattice thermal conductivity", "of": {"temperature_K": 600}, "method": {"name": "the phonons' Boltzmann equation with three-phonon, four-phonon and isotope scattering, and wave-like tunnelling between branches, on forces from r²SCAN", "program": "The DFT code, phono3py 4.13 and FourPhonon 1.3, with our own scripts for the force constants", "known_error": "In our test of r²SCAN near 300 K on 44 crystals that are bonded in three dimensions, it lay typically 13% above single crystals' measured values and 50% above polycrystals', and one in ten was off by a factor of 2."}, "notes": ["The conductivity is a mean over directions, for the perfect lattice as it is at 0 K, whether or not that survives to this temperature.", "The force constants were fitted to the forces in 70 randomly displaced supercells, with Born charges found by perturbation theory with r²SCAN.", "The strongest bonds set the cubic forces' share, which says little of a loosely held atom.", "The carriers' medians are weighted by the heat that each mode carries, and that of the free path needn't be the product of the other two. These medians follow whichever modes still carry the heat, so more scattering can raise them.", "Branches are counted from the lowest at each wavevector.", "The phonons' mesh has 350 wavevectors, and a listed mode's share of the heat is that of all its equivalent wavevectors together. The modes nearest Γ also stand for the longer waves that the mesh misses, so their shares, and those of the lowest frequencies, depend on the mesh.", "Tunnelling between branches is in the conductivity, and is left out of the shares of the heat and of the medians. Tunnelling isn't calculated again for any figure in grains, with one isotope or without four-phonon scattering.", "The grains' walls are taken to scatter every phonon.", "Wavevectors q are in the reciprocal axes of the conventional cell.", "The remaining notes are on the crystal's structure and ground state.", "The gap in r²SCAN is typically 20 to 30% too narrow, by our tests."], "structure": {"cell": {"a": 9.604, "b": 8.931, "c": 5.163, "beta": 100.84}, "sites": [["Mg", "4e", 0, 0.0926, 0.25], ["Mg", "4e", 0, 0.7305, 0.25], ["Ge", "8f", 0.1997, 0.4052, 0.29], ["O", "8f", 0.116, 0.0904, 0.6309], ["O", "8f", 0.1172, 0.2566, 0.1182], ["O", "8f", 0.1389, 0.4302, 0.5981]], "relaxed_in": "r²SCAN", "starting_structure": "a measured one from the Crystallography Open Database"}, "values": {"conductivity_W_per_m_K": 6.2, "conductivity_by_axis_W_per_m_K": {"a": 5.3, "b": 4.8, "c": 7.9}, "principal_conductivities_W_per_m_K": [4.8, 5.0, 8.6], "isotopically_pure_conductivity_W_per_m_K": 6.2, "conductivity_in_100_nm_grains_W_per_m_K": 4.6, "lattice_thermal_diffusivity_mm2_per_s": 1.8, "isochoric_heat_capacity_MJ_per_m3_K": 3.45, "heat_carriers": {"median_free_path_nm": 28, "median_speed_km_per_s": 3.9, "median_lifetime_ps": 6.7, "percent_of_heat_capacity_that_carries_half_the_heat": 0.59}, "frequency_below_which_heat_is_carried_cm-1": {"50%": 82, "90%": 238}, "percent_of_heat_by_frequency_cm-1": {"0 to 50": 20, "50 to 100": 43, "100 to 150": 17, "150 to 200": 6, "200 to 250": 5, "250 to 300": 3, "300 to 350": 1, "over 350": 5}, "percent_of_heat_by_branch": {"1": 20, "2": 35, "3": 20, "4": 2, "5": 3, "6": 2, "7 to 60": 18}, "modes_that_carry_the_most_heat": [{"branch": 2, "at": "q = (0, 1/5, 0)", "equivalent_wavevectors": 2, "frequency_cm-1": 36, "speed_km_per_s": 4.8, "lifetime_ps": 59, "percent_of_heat": 4.6}, {"branch": 2, "at": "q = (0, 0, 1/7)", "equivalent_wavevectors": 2, "frequency_cm-1": 43, "speed_km_per_s": 4.6, "lifetime_ps": 33, "percent_of_heat": 3.0}, {"branch": 3, "at": "q = (1/5, 0, 0)", "equivalent_wavevectors": 2, "frequency_cm-1": 52, "speed_km_per_s": 7.2, "lifetime_ps": 18, "percent_of_heat": 3.0}, {"branch": 3, "at": "q = (0, 0, 1/7)", "equivalent_wavevectors": 2, "frequency_cm-1": 72, "speed_km_per_s": 7.5, "lifetime_ps": 10, "percent_of_heat": 2.6}, {"branch": 3, "at": "q = (0, 1/5, 1/7)", "equivalent_wavevectors": 4, "frequency_cm-1": 89, "speed_km_per_s": 6.8, "lifetime_ps": 7.4, "percent_of_heat": 2.3}, {"branch": 2, "at": "q = (0, 1/5, 1/7)", "equivalent_wavevectors": 4, "frequency_cm-1": 51, "speed_km_per_s": 4.2, "lifetime_ps": 19, "percent_of_heat": 2.3}, {"branch": 3, "at": "q = (1/5, 1/5, 0)", "equivalent_wavevectors": 4, "frequency_cm-1": 73, "speed_km_per_s": 6.9, "lifetime_ps": 6.8, "percent_of_heat": 1.9}, {"branch": 3, "at": "q = (0, 1/5, 0)", "equivalent_wavevectors": 2, "frequency_cm-1": 50, "speed_km_per_s": 6.4, "lifetime_ps": 13, "percent_of_heat": 1.9}], "heat_capacity_weighted_anharmonic_linewidth_percent_of_frequency": 2.8, "cubic_forces_at_classical_thermal_displacements_percent_of_harmonic": 21, "four_phonon_percent_of_heat_carrying_phonons_scattering": 7, "tunnelling_percent_of_conductivity": 12}, "ground_state": {"method": "r²SCAN", "program": "dft", "energy_above_hull_meV_per_atom": 0, "magnetic_order": "none"}, "notes_on_the_results": {"notes": ["The direction of the lowest principal value lies along b.", "The conductivity would be 7% higher without four-phonon scattering, and unchanged in the relaxation-time approximation.", "Our own correction for the longest sound waves, which phono3py's mesh samples poorly, gives 14% of the conductivity.", "A separate calculation of its harmonic spectrum, by frozen waves, found no imaginary mode at its own wavevectors."]}, "run_times": {"this_property": ["Drawing of randomly displaced supercells: 3 s on 4 vCPUs (AMD EPYC).", "r²SCAN single point, 68 runs: from 7 s (80 atoms, 4 k-points) to 24 s (100 atoms, 2×2×2 k-mesh) on 16 vCPUs, summing to 15 min.", "r²SCAN single point, 6 runs: from 19 s (60 atoms, 6 k-points) to 26 s (100 atoms, 2 k-points) on 4 vCPUs (AMD EPYC), summing to 2.1 min.", "r²SCAN DFPT permittivity and Born charges with their ground state (20 atoms, 48 k-points, further k-points of its own for the field's response): 17 s on 16 vCPUs (AMD EPYC).", "phono3py and FourPhonon, phonon Boltzmann transport with three-phonon scattering and randomly sampled four-phonon processes, after a fit of force constants to given forces (20 atoms, 350 three-phonon q-points): 5.9 min on 16 vCPUs (Intel Xeon).", "Together these used 5.7 vCPU-hours."]}}